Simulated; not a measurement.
{"material": "HfO2 with Ce on 6.25% of the cation sites, with the dopants filling adjacent cation planes in turn, normal to the polar phase's b axis, stress-free", "series": ["HfO2 with 2 Ce on cation sites, in a cell of 32 formula units, stress-free: the dopants' arrangement changes", "HfO2 with 2 X on cation sites, in a cell of 32 formula units, with the dopants filling adjacent cation planes in turn, normal to the polar phase's b axis, stress-free: the element X changes", "HfO2 with n Ce on cation sites, in a cell of 32 formula units, with the dopants filling adjacent cation planes in turn, normal to the polar phase's b axis, stress-free: the number n changes"], "method": "Plane-wave PAW DFT in our DFT code, with static nuclei, in a neutral periodic cell of 32 formula units, Hf30Ce2O64. Structures were searched with the learned potential PET-MAD, which also proposed the steps, and relaxed on r²SCAN+rVV10's forces at the k-point (¼, ¼, ¼). Values in r²SCAN, PBEsol and LDA are each relaxed again in that functional, on its own lattice, and HSE06's are single points on the r²SCAN+rVV10 structures. Energies, gaps and charges are taken on four k-points that include Γ, after a search for lower electronic states, which also tries spin in the main method, and in the others if the gap is narrow. A gap is between the last filled and the first empty level there, a defect's included. The smooth cutoff is centred at 570 eV, or 510 eV in HSE06. The cell's edges are free and its angles held, but for the monoclinic phase's own. The polar phase's long axis is a, its polar and spacer layers alternate along b, and its polar axis is c. Space groups are those of the pure oxides. Each phase was tested for a plateau by relaxing its atoms further, towards 0.001 eV/Å, and then its cell if they moved, and any fall of over 0.5 meV per formula unit was kept. Coordinations are Hoppe's effective ones, with their weighted bond lengths. The search for the tetragonal phase leans against forms in which Hf and Zr lose their eighth bond, and of two searches for a sevenfold phase, one that keeps it whole is preferred to one that half collapses. Two cells' levels are lined up by the mean electrostatic potential at their O atoms. There is no vibrational, surface or interface energy.", "known_errors": ["The checks against measurements give mean differences, for r²SCAN+rVV10 unless another method is named. Our marks were set beforehand. A value's is in brackets, and changes between compositions or stresses have to be within 50% of their size, with 80% going the right way.", "The polar phase's lattice constants, against measured ones of HfO2 with Ce, Y or Zr and of ZrO2: 0.6% off on 16 values (mark 1%). This met our marks.", "The HSE06 gap, against a film of Hf0.5Zr0.5O2: 6% too high on 1 value (mark 10%). This met our marks.", "The tetragonal phase's energy over the monoclinic's at 0 K, against the heats of that change in hot HfO2 and ZrO2: 28% too high on 2 values (mark 30%); the change is 98% off. This missed our marks.", "Whether the dopants with which one lab found a high remanent polarisation (Y, La, Sr, Ba, Nd, Sm and Er) favour polar over monoclinic HfO2, at 6.25%, more than those with a low one (Al, Ga, In, Mg, Co and Ni): 42 of 42 pairs go the right way. This met our marks. The order within either group wasn't tested.", "Which way HfO2's phases move with more Y, Sr, Ba, Mg or Ce, against experiment: 5 of 6 go the right way. This met our marks. The wrong one is Mg's.", "Other dopants weren't checked, nor the effects of vacancies or strain.", "VASP's r²SCAN+rVV10 differs by 6% on 23 energies (of 36 meV per formula unit on average).", "In undoped crystals, on 33 energies (of 47 meV per formula unit on average), the differences from the RPA are 6% for r²SCAN+rVV10, 33% for r²SCAN, 13% for PBEsol, 35% for LDA and 50% for HSE06.", "A doped cell's stress-free phases are searched twice, the second time harder. So a lower form may remain.", "Another quasi-random arrangement of the dopants changed 84 energies between phases by 24% on average, and 28 meV per formula unit at most."], "energy_over_the_polar_phase_meV_per_formula_unit": {"monoclinic (P2₁/c)": {"r²SCAN+rVV10": -28.9, "r²SCAN": -46.2, "PBEsol": -46.2, "LDA": -33.9, "HSE06": -55.1, "methods_agree_on_the_sign": "yes"}, "antipolar orthorhombic (Pbca)": {"r²SCAN+rVV10": -16.5, "r²SCAN": -12.7, "PBEsol": -13.4, "LDA": -15.3, "HSE06": -10.1, "methods_agree_on_the_sign": "yes"}, "tetragonal (P4₂/nmc)": {"r²SCAN+rVV10": 69.5, "r²SCAN": 71.8, "PBEsol": 62.1, "LDA": 53.1, "HSE06": 65.6, "methods_agree_on_the_sign": "yes"}, "non-polar orthorhombic (Pbcn)": {"r²SCAN+rVV10": 65.9, "r²SCAN": 22.4, "PBEsol": 62.9, "LDA": 119.3, "HSE06": -1.1, "methods_agree_on_the_sign": "too close to tell"}}, "lowest_of_these": {"r²SCAN+rVV10": "monoclinic", "r²SCAN": "monoclinic", "PBEsol": "monoclinic", "LDA": "monoclinic", "HSE06": "monoclinic"}, "changes": {"from": "HfO2 with Ce on 6.25% of the cation sites, stress-free", "the polar phase's own energy, in meV per formula unit": {"r²SCAN+rVV10": -0.4, "r²SCAN": -0.3, "PBEsol": -0.2, "LDA": -0.3, "HSE06": -0.1, "methods_agree_on_the_sign": "too close to tell"}, "the monoclinic (P2₁/c) phase's energy over the polar phase's, in meV per formula unit": {"r²SCAN+rVV10": -1.2, "r²SCAN": -0.6, "PBEsol": -0.8, "LDA": -1.1, "HSE06": 1.0, "methods_agree_on_the_sign": "too close to tell"}, "the antipolar orthorhombic (Pbca) phase's energy over the polar phase's, in meV per formula unit": {"r²SCAN+rVV10": -1.6, "r²SCAN": -1.6, "PBEsol": -1.3, "LDA": -1.4, "HSE06": -1.0, "methods_agree_on_the_sign": "too close to tell"}, "the tetragonal (P4₂/nmc) phase's energy over the polar phase's, in meV per formula unit": {"r²SCAN+rVV10": 2.3, "r²SCAN": 2.1, "PBEsol": 1.9, "LDA": 2.3, "HSE06": 1.4, "methods_agree_on_the_sign": "too close to tell"}, "the non-polar orthorhombic (Pbcn) phase's energy over the polar phase's, in meV per formula unit": {"r²SCAN+rVV10": -0.2, "r²SCAN": -0.4, "PBEsol": -0.4, "LDA": -0.6, "HSE06": -0.4, "methods_agree_on_the_sign": "too close to tell"}, "the polar phase's gap, in eV": {"r²SCAN+rVV10": 0.03, "r²SCAN": 0.03, "PBEsol": 0.03, "LDA": 0.03, "HSE06": 0.02, "methods_agree_on_the_sign": "too close to tell"}, "the polar phase's last filled and first empty levels, in eV": {"HSE06": [0.0, 0.03]}}, "phases": {"polar orthorhombic (Pca2₁)": {"search": "PET-MAD relaxed 51 starts, of which 51 kept this phase, and r²SCAN+rVV10 refined 2.", "r²SCAN+rVV10": {"a_b_c_A": [5.252, 5.047, 5.07], "volume_per_cation_site_A3": 33.6, "by_element": {"Ce": {"coordination": 6.7, "bond_A": 2.263, "bader_charge_e": 2.42}, "Hf": {"coordination": 6.8, "bond_A": 2.134, "bader_charge_e": 2.73}, "O": {"coordination": 3.4, "bond_A": 2.138, "bader_charge_e": -1.36}}, "mean_anion_shifts_from_fluorite_A": {"tetragonal_along_a": 0.349, "polar_along_c": 0.282, "antipolar_along_c": 0.284}, "rms_shift_from_the_pure_phase_A": 0.07}, "r²SCAN": {"a_b_c_A": [5.269, 5.059, 5.087]}, "PBEsol": {"a_b_c_A": [5.248, 5.046, 5.068]}, "LDA": {"a_b_c_A": [5.202, 5.006, 5.024]}, "gap_eV": {"r²SCAN+rVV10": 2.42, "r²SCAN": 2.37, "PBEsol": 2.13, "LDA": 2.19, "HSE06": 4.04}}, "monoclinic (P2₁/c)": {"search": "PET-MAD relaxed 51 starts, of which 51 kept this phase, and r²SCAN+rVV10 refined 2.", "r²SCAN+rVV10": {"a_b_c_A": [5.273, 5.119, 5.208], "angles_deg": [90.0, 90.0, 99.0], "volume_per_cation_site_A3": 34.71, "by_element": {"Ce": {"coordination": 6.7, "bond_A": 2.252, "bader_charge_e": 2.41}, "Hf": {"coordination": 6.7, "bond_A": 2.129, "bader_charge_e": 2.72}, "O": {"coordination": 3.4, "bond_A": 2.136, "bader_charge_e": -1.35}}}, "r²SCAN": {"a_b_c_A": [5.317, 5.145, 5.204], "angles_deg": [90.0, 90.0, 99.3]}, "PBEsol": {"a_b_c_A": [5.29, 5.127, 5.198], "angles_deg": [90.0, 90.0, 99.4]}, "LDA": {"a_b_c_A": [5.23, 5.079, 5.164], "angles_deg": [90.0, 90.0, 99.3]}, "gap_eV": {"r²SCAN+rVV10": 2.45, "r²SCAN": 2.41, "PBEsol": 2.17, "LDA": 2.23, "HSE06": 4.07}, "last_filled_and_first_empty_levels'_shifts_from_the_polar_phase_eV": {"HSE06": [0.02, 0.05]}}, "antipolar orthorhombic (Pbca)": {"search": "PET-MAD relaxed 51 starts, of which 51 kept this phase, and r²SCAN+rVV10 refined 2.", "r²SCAN+rVV10": {"a_b_c_A": [5.24, 5.022, 5.072], "volume_per_cation_site_A3": 33.37, "by_element": {"Ce": {"coordination": 6.8, "bond_A": 2.264, "bader_charge_e": 2.42}, "Hf": {"coordination": 6.9, "bond_A": 2.137, "bader_charge_e": 2.73}, "O": {"coordination": 3.4, "bond_A": 2.14, "bader_charge_e": -1.36}}}, "r²SCAN": {"a_b_c_A": [5.25, 5.037, 5.088]}, "PBEsol": {"a_b_c_A": [5.237, 5.022, 5.07]}, "LDA": {"a_b_c_A": [5.196, 4.98, 5.025]}, "gap_eV": {"r²SCAN+rVV10": 2.52, "r²SCAN": 2.48, "PBEsol": 2.24, "LDA": 2.3, "HSE06": 4.14}, "last_filled_and_first_empty_levels'_shifts_from_the_polar_phase_eV": {"HSE06": [-0.12, -0.02]}}, "tetragonal (P4₂/nmc)": {"search": "PET-MAD relaxed 51 starts, of which 50 kept this phase, and r²SCAN+rVV10 refined 2.", "r²SCAN+rVV10": {"a_b_c_A": [5.195, 5.072, 5.07], "volume_per_cation_site_A3": 33.4, "by_element": {"Ce": {"coordination": 7.7, "bond_A": 2.289, "bader_charge_e": 2.42}, "Hf": {"coordination": 6.6, "bond_A": 2.141, "bader_charge_e": 2.74}, "O": {"coordination": 3.3, "bond_A": 2.15, "bader_charge_e": -1.36}}, "rms_shift_from_the_pure_phase_A": 0.06, "share_of_Hf_and_Zr_with_eight_bonds_of_those_that_vacancies_allow": 1}, "r²SCAN": {"a_b_c_A": [5.221, 5.083, 5.082]}, "PBEsol": {"a_b_c_A": [5.182, 5.069, 5.068]}, "LDA": {"a_b_c_A": [5.116, 5.028, 5.027]}, "gap_eV": {"r²SCAN+rVV10": 2.75, "r²SCAN": 2.7, "PBEsol": 2.45, "LDA": 2.52, "HSE06": 4.28}, "last_filled_and_first_empty_levels'_shifts_from_the_polar_phase_eV": {"HSE06": [-0.16, 0.08]}}, "non-polar orthorhombic (Pbcn)": {"search": "PET-MAD relaxed 51 starts, of which 51 kept this phase, and r²SCAN+rVV10 refined 2.", "r²SCAN+rVV10": {"a_b_c_A": [5.702, 4.944, 5.217], "volume_per_cation_site_A3": 36.77, "by_element": {"Ce": {"coordination": 5.8, "bond_A": 2.233, "bader_charge_e": 2.44}, "Hf": {"coordination": 5.8, "bond_A": 2.083, "bader_charge_e": 2.74}, "O": {"coordination": 2.9, "bond_A": 2.089, "bader_charge_e": -1.36}}}, "r²SCAN": {"a_b_c_A": [5.742, 4.942, 5.24]}, "PBEsol": {"a_b_c_A": [5.706, 4.944, 5.215]}, "LDA": {"a_b_c_A": [5.598, 4.935, 5.149]}, "gap_eV": {"r²SCAN+rVV10": 2.55, "r²SCAN": 2.52, "PBEsol": 2.29, "LDA": 2.31, "HSE06": 4.26}, "last_filled_and_first_empty_levels'_shifts_from_the_polar_phase_eV": {"HSE06": [-0.36, -0.15]}}}, "r²SCAN+rVV10_structure_of_the_polar_phase": {"cell_A": [[10.505, 0.0, 0.0], [0.0, 10.093, 0.0], [0.0, 0.0, 10.14]], "fractional_positions": {"Ce": "0.0111 0.0017 0.0038; 0.0111 0.0017 0.5038", "Hf": "0.9845 0.2460 0.2528; 0.9845 0.2460 0.7528; 0.0174 0.5094 0.9990; 0.0174 0.5094 0.4990; 0.9835 0.7354 0.2475; 0.9835 0.7354 0.7475; 0.2379 0.0106 0.2521; 0.2379 0.0106 0.7521; 0.2664 0.2420 0.0000; 0.2664 0.2420 0.5000; 0.2347 0.5091 0.2503; 0.2347 0.5091 0.7503; 0.2703 0.7398 0.0005; 0.2703 0.7398 0.5005; 0.5172 0.0092 0.9996; 0.5172 0.0092 0.4996; 0.4836 0.2422 0.2500; 0.4836 0.2422 0.7500; 0.5157 0.5085 0.9994; 0.5157 0.5085 0.4994; 0.4845 0.7427 0.2495; 0.4845 0.7427 0.7495; 0.7326 0.0107 0.2487; 0.7326 0.0107 0.7487; 0.7643 0.2452 0.0010; 0.7643 0.2452 0.5010; 0.7324 0.5090 0.2483; 0.7324 0.5090 0.7483; 0.7639 0.7386 0.9974; 0.7639 0.7386 0.4974", "O": "0.1359 0.1482 0.1289; 0.1239 0.1525 0.3730; 0.1359 0.1482 0.6289; 0.1239 0.1525 0.8730; 0.0660 0.4142 0.1822; 0.1852 0.4129 0.4325; 0.0660 0.4142 0.6822; 0.1852 0.4129 0.9325; 0.1343 0.6459 0.1237; 0.1180 0.6447 0.3740; 0.1343 0.6459 0.6237; 0.1180 0.6447 0.8740; 0.0716 0.9086 0.2003; 0.1944 0.9096 0.4337; 0.0716 0.9086 0.7003; 0.1944 0.9096 0.9337; 0.3846 0.1062 0.1255; 0.3694 0.1054 0.3766; 0.3846 0.1062 0.6255; 0.3694 0.1054 0.8766; 0.3167 0.3409 0.1815; 0.4334 0.3407 0.4301; 0.3167 0.3409 0.6815; 0.4334 0.3407 0.9301; 0.3843 0.6052 0.1252; 0.3684 0.6054 0.3744; 0.3843 0.6052 0.6252; 0.3684 0.6054 0.8744; 0.3198 0.8405 0.1802; 0.4383 0.8385 0.4306; 0.3198 0.8405 0.6802; 0.4383 0.8385 0.9306; 0.6323 0.1460 0.1246; 0.6148 0.1451 0.3750; 0.6323 0.1460 0.6246; 0.6148 0.1451 0.8750; 0.5660 0.4101 0.1787; 0.6824 0.4116 0.4291; 0.5660 0.4101 0.6786; 0.6824 0.4116 0.9291; 0.6329 0.6457 0.1251; 0.6169 0.6450 0.3747; 0.6329 0.6457 0.6251; 0.6169 0.6450 0.8747; 0.5686 0.9103 0.1794; 0.6864 0.9111 0.4286; 0.5686 0.9103 0.6794; 0.6864 0.9111 0.9286; 0.8779 0.1150 0.1304; 0.8598 0.1141 0.3724; 0.8779 0.1150 0.6304; 0.8598 0.1141 0.8724; 0.8172 0.3451 0.1797; 0.9352 0.3402 0.4332; 0.8172 0.3451 0.6797; 0.9352 0.3402 0.9332; 0.8814 0.6061 0.1209; 0.8667 0.5999 0.3713; 0.8814 0.6061 0.6209; 0.8667 0.6000 0.8713; 0.8232 0.8471 0.1704; 0.9304 0.8256 0.4234; 0.8232 0.8471 0.6704; 0.9303 0.8256 0.9234"}}, "run_times": ["one phase's search with PET-MAD, and its r²SCAN+rVV10 relaxations in our DFT code, 10 runs (96 atoms): 161 to 550 s each on 8 vCPUs (AMD EPYC, Intel Xeon).", "tighter r²SCAN+rVV10 relaxations of the phases in our DFT code, 5 runs (96 atoms): 77 to 303 s each on 8 vCPUs (Intel Xeon).", "r²SCAN+rVV10 single points in our DFT code, with a search for lower electronic states and Bader charges (96 atoms): 2,813 s on 8 vCPUs (Intel Xeon).", "the phases, bands and saddle relaxed again in r²SCAN, in our DFT code, with steps from PET-MAD (96 atoms): 3,268 s on 8 vCPUs (Intel Xeon).", "tighter r²SCAN relaxations of the phases in our DFT code (96 atoms): 628 s on 8 vCPUs (Intel Xeon).", "r²SCAN single points in our DFT code, with a search for lower electronic states (96 atoms): 1,855 s on 8 vCPUs (Intel Xeon).", "the phases, bands and saddle relaxed again in PBEsol, in our DFT code, with steps from PET-MAD (96 atoms): 2,610 s on 8 vCPUs (Intel Xeon).", "tighter PBEsol relaxations of the phases in our DFT code (96 atoms): 603 s on 8 vCPUs (Intel Xeon).", "PBEsol single points in our DFT code, with a search for lower electronic states (96 atoms): 1,607 s on 8 vCPUs (Intel Xeon).", "the phases, bands and saddle relaxed again in LDA, in our DFT code, with steps from PET-MAD (96 atoms): 1,869 s on 8 vCPUs (Intel Xeon).", "tighter LDA relaxations of the phases in our DFT code (96 atoms): 230 s on 8 vCPUs (Intel Xeon).", "LDA single points in our DFT code, with a search for lower electronic states (96 atoms): 839 s on 8 vCPUs (Intel Xeon).", "HSE06 single points in our DFT code, with a search for lower electronic states (96 atoms): 9,971 s on 16 vCPUs (Intel Xeon).", "r²SCAN+rVV10 single points in our DFT code, with a search for lower electronic states (96 atoms): 318 s on 16 vCPUs (Intel Xeon).", "HSE06 single points in our DFT code, with a search for lower electronic states (96 atoms): 114 s on one H100."]}